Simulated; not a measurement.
{"formula": "AmMoO4Br", "space_group": "P-1", "property": "relaxed structure and formation energy", "method": {"name": "r²SCAN", "program": "dft", "known_error": "On compounds of Pa to Cm in our tests, with or without rVV10, it missed over 50 measured formation enthalpies by 0.07 to 0.08 eV per atom and 147 volumes by 2.2% on average."}, "notes": ["DFT took every step of the relaxation. No distortion of lower symmetry was looked for, except any that an order of spins or orbitals brings, so the crystal may be unstable against one.", "The values with spin–orbit coupling rest on a further run, with no atom moved and the spins started along c. All the others leave it out. With Pa to Cm we haven't tested the coupling's effect on the formation energy against measurement, and it can differ much between functionals and between programs.", "The hull is built from a list of measured and predicted phases of these elements, in the same method. Most of those were relaxed by a learned potential and then loosely by DFT, which in a few left the potential's cell as it was.", "In our tests the cohesive energies of 22 transition metals missed by 0.4 eV per atom on average, and a compound carries its elements' errors in proportion.", "In our tests the cohesive energies of Th to Cm missed by up to 1 eV per atom.", "The density takes Am's mass number as 243.", "A label such as Am1 counts that element's sites, in the structure's order.", "Nearly all the compounds of Am from which the hull is built are copies of like elements' compounds, so a missing competing phase is likelier than usual.", "A partly filled 5f shell has several states in r²SCAN, and a calculation can end in one that is up to 0.1 eV per atom above the lowest, with another gap and another ranking of the magnetic orders. In our tests against measurement, r²SCAN bound trivalent americium too weakly, by about 0.8 eV for each Am atom, and tetravalent by 0.4. So it can make americium divalent where it really isn't.", "The moments on americium are the spins alone, without the orbital moment. In trivalent americium, the usual kind, the orbital moment cancels the spin, so americium may really have no moment.", "Americium has no stable isotope, so this crystal is radioactive.", "Its gap is called direct or indirect in the zone of the magnetic cell, which is twice as large as the crystal's primitive cell and folds its bands. r²SCAN puts the filled 5f levels of americium too high and the empty ones too low, so the real gap may be much wider than r²SCAN's, as it was by 1.5 to 2 eV in our tests of three dioxides.", "With spin–orbit coupling a gap in r²SCAN is usually too narrow, so it needn't be nearer the real one than the gap without.", "r²SCAN can choose the wrong magnetic order, or give one to a crystal that really has none."], "caution": "Some of these results are doubtful; see the notes after them.", "values": {"formation_energy_eV_per_atom": -2.428, "energy_above_hull_meV_per_atom": 0, "cohesive_energy_eV_per_atom": 5.37, "band_gap_eV": 0.55, "gap_is_direct": false, "least_direct_gap_eV": 0.59, "density_g_per_cm3": 6.13, "volume_Å3_per_atom": 18.69, "magnetic_order": "antiferromagnetic", "kind_of_order_is_decided_in_this_method": true, "net_moment_μB_per_formula_unit": 0.0, "formation_energy_with_spin_orbit_eV_per_atom": -2.45, "band_gap_with_spin_orbit_eV": 0.4, "dimensions_of_bonding": 3, "is_polar": false, "nearest_neighbours_Å": {"Mo–O": 1.75, "Am–O": 2.34, "Am–Br": 2.94}, "neighbours": {"Am1": "6 O at 2.35 to 2.53 Å and 1 Br at 3.00 Å [1 more O at 3.07 Å]", "Am2": "5 O at 2.34 to 2.69 Å and 3 Br (1 at 2.94, 1 at 2.98 and 1 at 3.00 Å)", "Mo1 and Mo2": "4 O at 1.75 to 1.81 Å [MoO₄ tetrahedron, angles 101 to 113°]", "O1 and O2": "1 Mo at 1.79 to 1.80 Å and 2 Am (1 at 2.35 to 2.37 and 1 at 2.65 to 2.69 Å)", "O3": "1 Mo at 1.81 Å and 2 Am at 2.38 and 2.53 Å", "O4, O5, O6, O7 and O8": "1 Mo at 1.75 to 1.77 Å and 1 Am at 2.34 to 2.39 Å", "Br1": "2 Am at 2.94 and 2.98 Å (106° apart)", "Br2": "2 Am at 3.00 Å (132° apart)"}, "shortest_distances_of_other_pairs_Å": {"Am–Mo": 3.42, "Mo–Mo": 3.98}, "lowest_mixture_of_other_formulas": [{"formula": "Am2Mo3O12", "space_group": "C2/c", "share_of_atoms": 0.809, "formation_energy_eV_per_atom": -2.544, "structure_is_by_analogy": true}, {"formula": "AmBr3", "space_group": "Cmcm", "share_of_atoms": 0.191, "formation_energy_eV_per_atom": -1.841, "structure_is_by_analogy": true}], "energy_above_that_mixture_meV_per_atom": -18}, "structure": {"cell": {"a": 6.976, "b": 7.378, "c": 11.153, "alpha": 105.7, "beta": 106.88, "gamma": 93.12}, "sites": [["Am", "2i", 0.1131, 0.3474, 0.2308], ["Am", "2i", 0.1552, 0.1285, 0.729], ["Mo", "2i", 0.2266, 0.8117, 0.1347], ["Mo", "2i", 0.275, 0.5992, 0.6285], ["O", "2i", 0.1037, 0.0155, 0.1759], ["O", "2i", 0.1167, 0.6544, 0.203], ["O", "2i", 0.1583, 0.7966, 0.6988], ["O", "2i", 0.1681, 0.725, 0.9643], ["O", "2i", 0.1755, 0.5172, 0.4564], ["O", "2i", 0.2163, 0.4263, 0.7004], ["O", "2i", 0.4631, 0.3429, 0.3288], ["O", "2i", 0.4894, 0.8635, 0.2078], ["Br", "2i", 0.242, 0.0323, 0.4786], ["Br", "2i", 0.3145, 0.293, 0.0219]], "relaxed_in": "r²SCAN", "before_relaxation": {"source": "a guess, made by putting other elements into another crystal's structure, with its cell estimated from like compounds, by learned potentials and a fit to DFT's volumes", "space_group": "P-1", "cell": {"a": 6.968, "b": 7.411, "c": 11.208, "alpha": 106.15, "beta": 106.72, "gamma": 92.4}, "sites": [["Am", "2i", 0.1065, 0.3543, 0.2318], ["Am", "2i", 0.1447, 0.1238, 0.7296], ["Mo", "2i", 0.2322, 0.816, 0.1344], ["Mo", "2i", 0.2742, 0.5896, 0.6307], ["O", "2i", 0.1116, 0.0193, 0.1829], ["O", "2i", 0.1241, 0.659, 0.2001], ["O", "2i", 0.161, 0.7912, 0.6965], ["O", "2i", 0.1701, 0.7328, 0.9654], ["O", "2i", 0.1858, 0.5087, 0.4607], ["O", "2i", 0.1911, 0.4251, 0.6985], ["O", "2i", 0.4647, 0.3673, 0.3197], ["O", "2i", 0.4923, 0.8619, 0.2034], ["Br", "2i", 0.2438, 0.022, 0.483], ["Br", "2i", 0.3002, 0.2865, 0.0171]]}}, "notes_on_the_results": {"notes": ["Through its 6 O and 1 Br, Am1 shares an edge with 1 Am, and corners with 2 Am and 6 Mo. Through its 5 O and 3 Br, Am2 shares edges with 2 Am and 1 Mo, and corners with 2 Am and 3 Mo. Through its 4 O, Mo1 shares an edge with 1 Am, and corners with 4 Am. Through its 4 O, Mo2 shares corners with 5 Am.", "The formation energy is relative to distorted double hcp Am (antiferromagnetic in r²SCAN, unlike the real metal), bcc Mo, O₂ molecules and solid Br₂.", "Another structure of this formula, one built by analogy with a form of LaMoO₄Br, in space group Pc, lies 1 meV per atom below the crystal, which counts as a tie, and its volume is about 15% smaller.", "Spin–orbit coupling changes the gap by at most a third, and on average narrows the direct gaps by under a third of the least one, so the bands are taken not to be inverted by it. Its band edges weren't searched for again with spin–orbit coupling, so its gap with that may be too wide."]}, "run_times": {"relaxation_and_ground_state": ["r²SCAN single point, 46 runs (spin-polarised): from 53 s (28 atoms, 30 k-points, light settings) to 8.8 min (28 atoms, 96 k-points) on 16 vCPUs (Intel Xeon), summing to 2.0 h.", "r²SCAN single point (56 atoms, 48 k-points, spin-polarised): 9.8 min on 32 vCPUs (Intel Xeon).", "r²SCAN relaxation (28 atoms, 48 k-points, spin-polarised, 11 steps): 11 min on 16 vCPUs (Intel Xeon).", "r²SCAN single point with band energies, 3 runs (56 atoms, spin-polarised): from 5.3 min (18 k-points, bands at 12 k-points) to 22 min (48 k-points, bands at 52 k-points) on 16 vCPUs (Intel Xeon), summing to 48 min.", "r²SCAN+SOC single point with band energies (56 atoms, 18 k-points, bands at 12 k-points): 81 min on 16 vCPUs (Intel Xeon).", "Together these used 74 vCPU-hours."]}}